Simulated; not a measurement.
{"formula": "Cs2DyPu2S6", "space_group": "C2/m", "property": "magnetic ground state among collinear orders", "method": {"name": "r²SCAN+rVV10", "program": "our DFT code", "known_error": "On compounds of Ce, Yb and the actinides in our tests, it told rightly whether a magnet has a net moment or is an antiferromagnet in 29 of 41, and gave moments to 30 of 43 that have no magnetic order."}, "notes": ["The moments are spins alone, and a site's is that within a sphere whose radius is about 0.4 of its atom's shortest bond.", "A label such as S1 counts that element's sites, in the structure's order.", "The values with spin–orbit coupling rest on a further run, with no atom moved and the spins started along c. All the others leave it out. That run, and the one without it on the same k-points, are VASP's in r²SCAN, since our DFT code can't add it with our PAW files that hold 4f electrons in the core. VASP's hold them there too. A small change in an actinide's spin doesn't show that the coupling matters little.", "The polarisation is averaged over about 0.1 eV.", "Dy is calculated as trivalent, with its 4f electrons held in the core, so their moment and levels are left out. Its PAW file is pslibrary's, regenerated with an added f projector that was set by agreement with VASP.", "A partly filled 5f shell has several states in r²SCAN, and a calculation can end in one that is up to 0.1 eV per atom above the lowest, with another gap and another ranking of the magnetic orders.", "The moments on plutonium are the spins alone, without the orbital moment, which opposes the spin and is usually as large or larger. The real moments on plutonium, and their order, may be quite different, or they may vanish. With five 5f electrons plutonium's real moment is about 1 μB at most, and with six it is zero, so a larger spin here doesn't mean a larger real moment.", "The ground state's values with spin–orbit coupling are our DFT code's without it, plus the changes that VASP finds in r²SCAN, since our DFT code can't add it with our PAW files that hold 4f electrons in the core.", "r²SCAN+rVV10 can give a metal moments that are too large, or that the real one lacks, and can choose the wrong order."], "caution": "Some of these results are doubtful; see the notes after them.", "structure": {"cell": {"a": 7.065, "b": 12.021, "c": 8.444, "beta": 105.3}, "sites": [["Cs", "4g", 0, 0.1675, 0], ["Dy", "2c", 0, 0, 0.5], ["Pu", "4h", 0, 0.3347, 0.5], ["S", "4i", 0.2695, 0, 0.3194], ["S", "8j", 0.2252, 0.1679, 0.6769]], "relaxed_in": "r²SCAN+rVV10", "starting_structure": "a calculated one from the Alexandria database"}, "values": {"magnetic_order_without_4f_moments": "ferromagnetic", "kind_of_order_is_decided_in_this_method": false, "net_moment_without_4f_moments_μB_per_formula_unit": 9.0, "magnetisation_without_4f_moments_T": 0.3, "site_moments_without_4f_moments_μB": {"Pu": 4.38, "S1": -0.06, "S2": -0.07}, "spin_polarisation_at_fermi_level_percent_without_4f_moments": 100, "whole_band_gap_of_the_insulating_spin_eV": 3.09, "with_spin_orbit": {"sizes_of_spin_moments_without_4f_moments_μB": {"Pu": 4.21}, "net_spin_moment_without_4f_moments_μB_per_formula_unit": 8.7}, "without_it_on_the_same_k_points": {"sizes_of_spin_moments_without_4f_moments_μB": {"Pu": 4.37}, "net_spin_moment_without_4f_moments_μB_per_formula_unit": 9.0}, "list_of_orders": [{"order": "parallel spins", "energy_meV_per_magnetic_atom": 0}, {"order": "spins opposed in none of the Pu–Pu pairs at 3.97 Å, none at 4.08 Å and all at 8.44 Å", "energy_meV_per_magnetic_atom": 0.1}, {"order": "spins opposed in half of the Pu–Pu pairs at 3.97 Å, 1/4 at 4.08 Å and none at 8.44 Å", "energy_meV_per_magnetic_atom": 7.7}, {"order": "spins opposed in none of the Pu–Pu pairs at 3.97 Å, half at 4.08 Å and none at 8.44 Å", "energy_meV_per_magnetic_atom": 11.3}, {"order": "spins opposed in all of the Pu–Pu pairs at 3.97 Å, half at 4.08 Å and all at 8.44 Å", "energy_meV_per_magnetic_atom": 18.0}]}, "ground_state": {"method": "r²SCAN+rVV10", "program": "our DFT code", "energy_above_hull_meV_per_atom": 3}, "notes_on_the_results": {"notes": ["By their coarse meshes of k-points, the list's energies can be several meV off.", "The magnetic order is undecided, since the lowest states are too close to rank with confidence. One of them has opposed spins and no net moment, and the values are for another.", "No state is clearly lower than this one, of those found from 13 collinear starts. The list's distances and energies, per Pu, are from rougher runs with fewer k-points, on the structure relaxed from parallel spins. With the two compared states relaxed and with the full k-points, the best other state (spins opposed in half of the pairs at 3.97 Å, 1/4 at 4.08 Å and none at 8.44 Å) lies 0.2 meV per Pu lower. That is so slight that parallel spins are shown by convention. The list leaves out further states, from +11.3 up.", "The ground state's Fermi level lies about 0.1 eV above a gap of about 0.5 eV, with 1 electron between them for every 11 atoms. It is a half-metal, with its gap in the minority spin. r²SCAN puts the filled 5f levels of plutonium too high and the empty ones too low, which can close a gap, and then makes its magnetic order and spin polarisation unreliable."]}}